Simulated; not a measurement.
{"formula": "Cs2NaYbCl6", "space_group": "Fm-3m", "property": "band gap", "method": {"name": "HSE06, without phonons or spin–orbit coupling", "program": "dft", "known_error": "We have no test on such magnets, and in our tests on 44 magnetic insulators of 3d metals HSE06 missed the measured gap by 0.7 eV on average."}, "notes": ["Whether the gap is direct is judged in the zone of the magnetic cell, which is twice as large as the crystal's primitive cell and folds its bands.", "Spin–orbit coupling, which is left out, splits a partly filled f shell, and may change this gap markedly.", "The remaining notes are on the crystal's structure and ground state.", "r²SCAN binds trivalent Yb too weakly, by about 0.6 eV for each Yb atom beyond its usual error, and divalent YbCl₂ by 0.4, in our tests against measurement. It also puts Yb's filled 4f levels too high, which narrows the gap of a compound of divalent Yb or closes it.", "r²SCAN+rVV10 can choose the wrong magnetic order, or give one to a crystal that really has none."], "caution": "The crystal's structure or ground state is in some doubt; see the notes after the results.", "values": {"band_gap_eV": 3.69, "gap_type": "direct", "least_direct_gap_eV": 3.69, "band_gap_with_spin_orbit_eV": null}, "measured": ["Measured on Cs2NaYbCl6 (Fm-3m): optical gap 4.12 eV (nanostructure, UV-vis absorption)."], "structure": {"cell": {"a": 10.569}, "sites": [["Cs", "8c", 0.25, 0.25, 0.25], ["Na", "4a", 0, 0, 0], ["Yb", "4b", 0.5, 0.5, 0.5], ["Cl", "24e", 0.2559, 0, 0]], "relaxed_in": "r²SCAN+rVV10", "starting_structure": "a calculated one from the Materials Project"}, "ground_state": {"method": "r²SCAN+rVV10", "program": "dft", "energy_above_hull_meV_per_atom": 0, "band_gap_eV": 0.76, "band_gap_with_spin_orbit_eV": 0.65, "magnetic_order": "antiferromagnetic", "kind_of_order_is_decided_in_this_method": false}, "notes_on_the_results": {"notes": ["HSE06 with spin–orbit coupling isn't set up here for magnets. The change that the coupling makes in r²SCAN+rVV10 would leave a gap of 3.58 eV, but what it does to this partly filled shell there needn't hold in HSE06.", "The remaining notes are on the crystal's structure and ground state.", "The magnetic order is undecided, since the lowest states are too close to rank with confidence. The spins lie 7.5 Å or more apart and hardly couple, so they would be paramagnetic at all but the lowest temperatures.", "A distortion to a lower symmetry strains the crystal by up to 0.5%, which is averaged out in the structure that is given."]}, "run_times": {"this_property": ["HSE06 single point with band energies (20 atoms, 16 k-points, bands at 2 k-points, spin-polarised): 4.6 min on 16 vCPUs (AMD EPYC)."]}}